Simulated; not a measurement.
{"formula": "Mg2FeTaO6", "space_group": "P2_1/m", "property": "band gap", "method": {"name": "HSE06, without phonons or spin–orbit coupling, but for the values that name the coupling", "program": "dft", "known_error": "In our tests on 44 magnetic insulators of 3d metals, HSE06 missed the measured gap, mostly an edge of absorption, by 0.7 eV on average, and was usually too wide."}, "notes": ["Whether the gap is direct is judged in the zone of the magnetic cell, which is twice as large as the crystal's primitive cell and folds its bands.", "Excitations within a partly filled d shell can absorb light far below this gap.", "That is with the moments along c, and is only an estimate, since a magnet's band edges may be other states in the two methods.", "The remaining notes are on the crystal's structure and ground state.", "r²SCAN+U can choose the wrong magnetic order, or give one to a crystal that really has none."], "values": {"band_gap_eV": 3.68, "gap_type": "indirect", "least_direct_gap_eV": 3.75, "band_gap_with_spin_orbit_eV": 3.67, "sizes_of_the_largest_moments_within_atomic_spheres_μB": {"Fe": 4.06}}, "structure": {"cell": {"a": 5.144, "b": 7.525, "c": 5.356, "beta": 90.27}, "sites": [["Mg", "2e", 0.0113, 0.25, 0.4338], ["Mg", "2e", 0.5022, 0.25, 0.9603], ["Fe", "2a", 0, 0, 0], ["Ta", "2d", 0.5, 0, 0.5], ["O", "2e", 0.6319, 0.25, 0.5634], ["O", "2e", 0.8759, 0.25, 0.0689], ["O", "4f", 0.1824, 0.0676, 0.6764], ["O", "4f", 0.3294, 0.0675, 0.1865]], "relaxed_in": "r²SCAN+U (U = 2.5 eV on Fe)", "starting_structure": "a calculated one from the Alexandria database"}, "ground_state": {"method": "r²SCAN+U", "program": "dft", "energy_above_hull_meV_per_atom": 101, "band_gap_eV": 2.67, "band_gap_with_spin_orbit_eV": 2.66, "magnetic_order": "antiferromagnetic"}, "notes_on_the_results": {"notes": ["The gap with spin–orbit coupling is HSE06's, less the 0.01 eV that the coupling takes from the gap in r²SCAN+U on this structure."]}, "run_times": {"this_property": ["HSE06 single point with band energies (40 atoms, 16 k-points, bands at 6 k-points, spin-polarised): 1.7 min on 16 vCPUs (AMD EPYC)."]}}